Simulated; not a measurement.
{"series": "The residual resistivity of Rh (fcc) with I on sites of Rh", "what_changes": "their number", "about": "These values are gathered from the members' own records, and the series may have further members that aren't given here. A pair of members is compared in the methods that have both. The methods disagree on it if two put it in opposite orders, each by more than any stated margin, and it's otherwise too close to tell if one is within that margin. Signs are counted likewise. A percentage is null where the mean size is within the margin. Agreement between methods doesn't show that they're right.", "quantities": [{"quantity": "the residual resistivity, in µΩ·cm", "methods_and_checks": ["The Kubo–Greenwood formula on plane-wave DFT in VASP, with our own extrapolation from an added scattering rate η to none, in three random supercells of about 200 sites, with their atoms at rest after relaxations by a learned potential and then PBEsol. The cells' scatter leaves a value unsure by several per cent or more, in all the methods alike, so close members' order is unsure. We didn't calculate whether a crystal would hold so much disorder. We compared about 680 of our results with about 3 defects for each 100 sites, in PBEsol, with the dilute limit by another method and program, which they needn't match exactly. In hosts with ample carriers, about 530 defects with no spin gave a median of 0.99 times that limit, with four fifths between 0.78 and 1.22 times, and all between 0.3 and 2.5. Another 70 weak scatterers, whose limit is under 5 µΩ·cm, gave 0.8 to 2.3 times, and 34 that were run with spin 0.2 to 1.9. In semimetals and other hosts with few carriers, 46 gave 0.1 to 3.3 times. That leaves out the cases that we call unresolved and ten whose guests lay in another place, and no larger amount was compared. The functionals share these errors, so their spread is no bound on them. This method narrowly passed its lab check on crystals. r²SCAN (or PBEsol, for three with moments) was off by a factor of 1.32 on average, where our limit for passing is 1.35, against the measured residual resistivities of 21 crystals with 2 to 26% of vacancies or solutes. It gave 0.6 to 1.3 times the measured value, but 3.5 times for one nitride whose perfect crystal is unstable. It put in the right order all ten pairs that differ only in amount, and whose measured values differ by over 20%. None had interstitials or exchanged atoms, and none was of NiAl, TiN, Ru, Mo, Rh or Ir."], "members": [{"member": "2.9 for each 100 of all its sites", "r²SCAN": 12.5, "PBEsol": 12.8, "LDA": 12.7}, {"member": "5.8 for each 100 of all its sites", "r²SCAN": 25.1, "PBEsol": 24.8, "LDA": 24.7}], "agreement": {"margin": 2.0, "all methods": {"on_each_member's_sign": {"agree": 2, "disagree": 0}, "on_each_pair's_order": {"agree": 1, "disagree": 0}}, "PBEsol against r²SCAN": {"on_each_member's_sign": {"agree": 2, "disagree": 0}, "on_each_pair's_order": {"agree": 1, "disagree": 0}, "mean_difference": 0.0, "mean_absolute_difference_as_percent_of_the_mean_size": 1.6, "mean_absolute_difference_in_changes_between_members_as_percent_of_their_mean_size": 4.8}, "LDA against r²SCAN": {"on_each_member's_sign": {"agree": 2, "disagree": 0}, "on_each_pair's_order": {"agree": 1, "disagree": 0}, "mean_difference": -0.1, "mean_absolute_difference_as_percent_of_the_mean_size": 1.6, "mean_absolute_difference_in_changes_between_members_as_percent_of_their_mean_size": 4.8}}}]}